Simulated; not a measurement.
{"formula": "Ba4La2Cu6O13", "space_group": "Fmmm", "property": "magnetic ground state among collinear orders", "method": {"name": "r²SCAN+U (U = 3 eV on Cu)", "program": "dft", "known_error": "It can choose the wrong order, or give one to a crystal that really has none, and on three antiferromagnets of divalent Cu in our tests, r²SCAN with a U made the strongest coupling 1.3 to 1.9 times the measured one. Its competing phases and elements may have used one too. Put on one zero, their energies agreed within 0.13 meV per atom in nine of ten, but about one magnetic run in fifty ended in another state."}, "notes": ["The moments are spins alone, and a site's is that within a sphere whose radius is about 0.4 of its atom's shortest bond.", "A label such as Cu1 counts that element's sites, in the structure's order.", "In our tests on ten oxides and oxychlorides of divalent Cu, the gap in r²SCAN with a U missed measured ones by 0.4 eV on average, and was from 1.0 too narrow to 0.4 too wide."], "caution": "Some of these results are doubtful; see the notes after them.", "structure": {"cell": {"a": 7.794, "b": 7.945, "c": 23.758}, "sites": [["Ba", "16n", 0.2427, 0, 0.0941], ["La", "8d", 0.25, 0, 0.25], ["Cu", "8h", 0, 0.2366, 0], ["Cu", "16m", 0, 0.2482, 0.3258], ["O", "4a", 0, 0, 0], ["O", "8i", 0, 0, 0.182], ["O", "8i", 0, 0, 0.3151], ["O", "16j", 0.25, 0.25, 0.1838], ["O", "16m", 0, 0.2259, 0.4245]], "relaxed_in": "r²SCAN+U (U = 3 eV on Cu)", "starting_structure": "a calculated one from the Materials Project"}, "values": {"magnetic_order": "antiferromagnetic", "kind_of_order_is_decided_in_this_method": true, "net_moment_μB_per_formula_unit": 0.0, "site_moments_μB": {"Cu1": [0.4, -0.4], "Cu2": [0.59, -0.59], "O5": [0.05, -0.05]}, "list_of_orders": [{"order": "the ground state's order (spins opposed in all of the Cu2–Cu2 pairs at 3.65 Å, all of the Cu1–Cu1 pairs at 3.79 Å, all of the Cu2–Cu2 pairs at 3.91 Å and all at 3.94 Å)", "energy_meV_per_magnetic_atom": -119}, {"order": "spins opposed in none of the Cu2–Cu2 pairs at 3.65 Å, all of the Cu1–Cu1 pairs at 3.79 Å, all of the Cu2–Cu2 pairs at 3.91 Å and all at 3.94 Å", "energy_meV_per_magnetic_atom": -117}, {"order": "spins opposed in all of the Cu2–Cu2 pairs at 3.65 Å, all at 3.91 Å and all at 3.94 Å (0.6 μB on only 2/3 of the Cu)", "energy_meV_per_magnetic_atom": -105}, {"order": "parallel spins (0.6 μB on only 2/3 of the Cu)", "energy_meV_per_magnetic_atom": 0}]}, "ground_state": {"method": "r²SCAN+U", "program": "dft", "energy_above_hull_meV_per_atom": 0}, "notes_on_the_results": {"notes": ["By their coarse meshes of k-points, the list's energies can be several meV off.", "Spins are opposed in all of the Cu2–Cu2 pairs at 3.60 Å and in all of the Cu1–Cu1 pairs at 3.76 Å. The pairs that O bridges at over 140° are Cu–O–Cu at 3.76 to 4.00 Å (165 to 180°), all opposed; and Cu–O–Cu at 4.14 Å (166°), all parallel.", "This is the lowest state found from 26 collinear starts. The list's distances and energies, per Cu, are from rougher runs with fewer k-points, on the structure relaxed from parallel spins. With the two compared states relaxed and with the full k-points, this state lies 123 meV per Cu below parallel spins. The list leaves out further states, from −104 up. In the list, the state at 0 is a metal.", "The electrons with a U may settle in several states, and this is the lowest that a search found in this cell."]}}